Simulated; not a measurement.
{"formula": "KHF2", "space_group": "I4/mcm", "property": "the electronic and static permittivities, Born charges and optical vibrations at Γ", "method": {"name": "the dielectric response, starting from the crystal as relaxed in PBE+D3", "program": "our DFT code", "run_in": "PBE+D3", "as_run": ["Our DFT code calculated the response to a field and the vibrations at Γ by perturbation theory in PBE+D3, for the relaxed crystal."], "by_quantity": ["birefringence: PBE+D3, of the electrons alone, at long wavelengths; in size", "refractive index: PBE+D3, of the electrons alone, at long wavelengths"], "in_general": "Perturbation theory gives the electronic permittivity and, except in most magnets, the Born charges. Where it can't take the ground state's functional, another stands in. Harmonic vibrations give the ions' part. Against measurements, r²SCAN's electronic permittivity was typically 5% off (HSE06's 2%), at worst 31% high or 66% low, and the top frequency 3%. Across 120 crystals, r²SCAN's static permittivity was typically 4% off below 20, and 21% above. Our DFT code gives the electrons' response and force constants. A repeat uses VASP. Our own scripts take slopes where runs give only forces or Berry phases, impose symmetry and sum rules, find the modes, and apply Gonze and Lee's formulas."}, "notes": ["Our DFT code calculated the response to a field and the vibrations at Γ by perturbation theory in PBE+D3, for the relaxed crystal."], "values": {"electronic_permittivity": 1.9, "static_permittivity": 6.3, "refractive_index": 1.38, "birefringence": 0.025, "lowest_optical_vibration_at_Γ_in_cm⁻¹": 100, "highest_vibration_at_Γ_without_the_longitudinal_shift_in_cm⁻¹": 1455, "highest_vibration_at_Γ_with_the_longitudinal_shift_in_cm⁻¹": 1762}, "structure": {"cell": {"a": 5.679, "c": 6.814}, "sites": [["K", "4a", 0, 0, 0.25], ["H", "4d", 0, 0.5, 0], ["F", "8h", 0.1428, 0.6428, 0]], "relaxed_in": "PBE+D3", "starting_structure": "a measured one from the Crystallography Open Database"}, "notes_on_the_results": {"notes": ["Electronic permittivity ε∞, with the ions held: 1.93 in the plane of a and b and 1.86 along c, with a mean of 1.90. Well below the gap and above the vibrations, the mean gives a refractive index of 1.380, and the birefringence is 0.025, with the lower index for a field along c.", "Born charges in e, as means over directions: K +1.16, H +0.90 (principal values +0.31, +0.37 and +2.04), F −1.03 (principal values −1.52, −0.83 and −0.75).", "Static permittivity, with the ions free and the cell held: 7.03 in the plane of a and b and 4.95 along c, with a mean of 6.33. Of the 4.43 that the ions add to the mean, 2.27 comes from the vibration at 132 cm⁻¹ (kinetic energy 62% F and 37% K), 1.01 from that at 149 cm⁻¹ (50% K and 49% F) and 0.53 from that at 1455 cm⁻¹ (98% H). The polar vibrations' mean frequency, weighted by what each adds and taken over inverse squares, is 153 cm⁻¹.", "Optical vibrations at Γ, without the longitudinal shift, in cm⁻¹: 100 (×2), 112, 132* (×2), 140, 142 (×2), 147, 149*, 178* (×2), 197, 623, 632, 1204* (×2), 1209*, 1258, 1455* (×2). Those marked * are infrared-active. The lowest one's kinetic energy is 57% K and 43% F, and the highest one's 98% H. With the field that a long polar wave brings, the highest frequency in any direction is 1762 cm⁻¹."]}, "run_times": {"this_calculation": ["Our DFT code, PBE+D3 DFPT Γ-point phonons, permittivity and Born charges with their ground state (8 atoms, 5×5×5 k-mesh): 61 s on 4 vCPUs (Intel Xeon)."]}}